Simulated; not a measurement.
{"formula": "Cs2RbRuO4", "space_group": "C2", "property": "electric field gradients and quadrupole couplings", "method": {"name": "r²SCAN", "program": "dft", "known_error": "In our tests on 74 crystals, none a known magnet or with a U, 83 quadrupole couplings lay typically 10% from the measured ones, but small ones can be far off, and in four salts with nearly degenerate d orbitals Fe's Mössbauer splittings were mostly 1.6 to 3 times too large."}, "notes": ["The gradients are for atoms at rest. Vzz is the tensor's principal value of largest size. A coupling is the size of eQVzz/h, for the isotope's tabulated quadrupole moment Q (Stone, IAEA, INDC(NDS)-0833, 2021). A site's number counts its element's sites in the structure's order.", "The gradients are those of the magnetic state, whose order, uneven filling of the orbitals or slight distortion can give a site a gradient or an asymmetry that the structure's symmetry forbids. Where it makes a site's atoms differ, the largest is given. An NQR line leaves out the hyperfine field of that order, which would split it.", "The remaining notes are on the crystal's structure and ground state.", "r²SCAN can choose the wrong magnetic order, or give one to a crystal that really has none."], "caution": "Some of these results are doubtful; see the notes after them.", "values": {"sites": {"Cs1": {"Vzz_1e21_V_per_m2": 12.1, "asymmetry": 0.57, "isotope": "133Cs", "quadrupole_coupling_size_MHz": 1.01, "highest_NQR_line_MHz": 0.208}, "Cs2": {"Vzz_1e21_V_per_m2": 13.8, "asymmetry": 0.3, "isotope": "133Cs", "quadrupole_coupling_size_MHz": 1.14, "highest_NQR_line_MHz": 0.243}, "Rb": {"Vzz_1e21_V_per_m2": 7.42, "asymmetry": 0.96, "Vzz_axis": "along b", "isotope": "87Rb", "quadrupole_coupling_size_MHz": 23.9, "highest_NQR_line_MHz": 13.7}, "Ru": {"Vzz_1e21_V_per_m2": 1.11, "asymmetry": 0.07, "isotope": "101Ru", "quadrupole_coupling_size_MHz": 12.4, "highest_NQR_line_MHz": 3.7}, "O1": {"Vzz_1e21_V_per_m2": 9.53, "asymmetry": 0.03, "isotope": "17O", "quadrupole_coupling_size_MHz": 5.9, "highest_NQR_line_MHz": 1.77}, "O2": {"Vzz_1e21_V_per_m2": 10.3, "asymmetry": 0.18, "isotope": "17O", "quadrupole_coupling_size_MHz": 6.39, "highest_NQR_line_MHz": 1.91}}}, "structure": {"cell": {"a": 9.046, "b": 7.644, "c": 6.973, "beta": 130.34}, "sites": [["Cs", "2a", 0, 0, 0], ["Cs", "2b", 0, 0.7244, 0.5], ["Rb", "2a", 0, 0.5018, 0], ["Ru", "2b", 0, 0.2119, 0.5], ["O", "4c", 0.1454, 0.3101, 0.8132], ["O", "4c", 0.185, 0.096, 0.5179]], "relaxed_in": "r²SCAN", "starting_structure": "a calculated one from the Alexandria database"}, "ground_state": {"method": "r²SCAN", "program": "dft", "energy_above_hull_meV_per_atom": 39, "magnetic_order": "antiferromagnetic"}, "notes_on_the_results": {"notes": ["Where the asymmetry is near 1, Vzz's sign and axis say little.", "The remaining notes are on the crystal's structure and ground state.", "The crystal's relaxation began in space group I-4 with 8 atoms in the primitive cell, and didn't keep that symmetry.", "Without a U, the gap in r²SCAN of a compound with moments on an open d shell can be several times too narrow.", "The ground state leaves out spin–orbit coupling, which is strong on Ru, and can change or remove the moments, and with them the order and any gap."]}, "run_times": {"this_property": ["r²SCAN single point with electric field gradients (16 atoms, 100 k-points, spin-polarised): 24 s on 16 vCPUs (Intel Xeon)."]}}